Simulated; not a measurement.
{"material": "amorphous Ti₀.₆La₀.₄O₁.₃₁N₀.₃₃ on 4H-SiC", "family": "amorphous insulators on GaN and silicon carbide", "design": {"channel": "4H-SiC", "host": "Ti", "guest": "La", "share": 0.4, "nitrogen": 0.2}, "what": "one periodic stack of amorphous Ti₀.₆La₀.₄O₁.₃₁N₀.₃₃ and 4H-SiC(0001), with two interfaces", "formula": "La14Ti21C120H24N14O54Si120", "method": "Quenched from the melt with the learned potential PET-MAD, and partly relaxed in r²SCAN with the channel's inner planes held. The barriers use this stack's line-up, HSE06 edges for the channel, and dielectric-dependent PBE0 edges for the vibrating glass. The channel is two mirrored halves, whose backs are capped with hydrogen and face each other across a gap.", "check_against_measurements": {"summary": "Barriers for holes were compared with 18 photoemission values from three groups, mostly of simple oxides on GaN. A change of insulator within one group's values was 0.63 eV off, against 1.03 eV for predicting no change, but among the metal oxides alone it was hardly better than predicting no change. Barriers for electrons failed the same check (1.6 eV off, no better than no change), and oxynitrides, the interface's own dipole and the other properties are unchecked.", "properties": {"barrier for holes": {"bar": "missed, with an error in a change of 0.63 eV, where 0.5 was allowed and predicting no change gives 1.03", "least_change_taken_as_resolved": "0.65 eV"}}, "failed": {"barrier for electrons": "an error in a change of 1.63 eV, against a bar of 0.50 and 1.60 for predicting no change"}}, "known_limit": "Against 12 measured cases on GaN and SiC, ten of this method's conduction edges were within about 0.8 eV, as often high as low. MgO's was about 3 eV too low, and that of an oxide of Al and Ti 1.5 eV too high. So a change in the barrier for electrons between insulators was no better than predicting none.", "caveats": ["By our own rule, a cell is partly crystallised if its cations' strongest Bragg peak is over half a perfect crystal's. Glassy ones have 0.15 to 0.4 of it, and some lie between.", "The hybrid's gaps of these glasses can miss those of real films by about 2 eV either way. Silica's is 9.9 eV against a measured 8.9 (Afanas'ev and Stesmans, 2000), and MgO's barriers on GaN are 2.3 eV for holes and 0.1 for electrons, against a measured 1.2 and 2.8 (Supardan and colleagues, 2019)."], "quench_ps": 13.8, "partly_crystallised": false, "strongest_bragg_peak_of_the_cations": 0.183, "barriers_ev": {"electrons": -0.423, "holes": 1.311}, "r2scan_gap_at_one_k_point_ev": 1.547, "largest_force_left_ev_angstrom": 0.512, "structure_from_learned_potential": {"lattice_angstrom": [[9.228, 5.328, 0.0], [-9.228, 5.328, 0.0], [0.0, 0.0, 44.636]], "sites_fractional": [["Si", 0.0001, 0.5033, 0.615], ["Si", 0.1646, 0.8359, 0.6132], ["Si", 0.9938, 0.9991, 0.6127], ["Si", 0.1626, 0.3308, 0.6126], ["Si", 0.3331, 0.6654, 0.6139], ["Si", 0.331, 0.1679, 0.6134], ["Si", 0.4975, 0.5008, 0.6135], ["Si", 0.6662, 0.8337, 0.6142], ["Si", 0.4948, 0.9994, 0.6166], ["Si", 0.6684, 0.3352, 0.6155], ["Si", 0.8307, 0.6663, 0.6146], ["Si", 0.8296, 0.1669, 0.6138], ["C", 0.1675, 0.6691, 0.6005], ["C", 0.3323, 0.0009, 0.5997], ["C", 0.163, 0.1656, 0.599], ["C", 0.3303, 0.4987, 0.5993], ["C", 0.4985, 0.8342, 0.6012], ["C", 0.5006, 0.335, 0.6005], ["C", 0.6644, 0.6669, 0.5998], ["C", 0.8295, 0.001, 0.5992], ["C", 0.6627, 0.1656, 0.601], ["C", 0.8331, 0.5009, 0.6003], ["C", 0.997, 0.8329, 0.5996], ["C", 0.9969, 0.3337, 0.6003], ["Si", 0.1668, 0.6672, 0.5578], ["Si", 0.3335, 0.0001, 0.5577], ["Si", 0.166, 0.1664, 0.5572], ["Si", 0.333, 0.4999, 0.5573], ["Si", 0.4997, 0.8338, 0.5582], ["Si", 0.5006, 0.3338, 0.5579], ["Si", 0.6663, 0.6667, 0.5577], ["Si", 0.8325, 0.0002, 0.5573], ["Si", 0.6655, 0.1662, 0.5582], ["Si", 0.8331, 0.5, 0.558], ["Si", 0.9995, 0.8331, 0.5575], ["Si", 0.999, 0.3333, 0.5577], ["C", 0.1667, 0.5, 0.5436], ["C", 0.3333, 0.8333, 0.5436], ["C", 0.1667, 1.0, 0.5436], ["C", 0.3333, 0.3333, 0.5436], ["C", 0.5, 0.6667, 0.5436], ["C", 0.5, 0.1667, 0.5436], ["C", 0.6667, 0.5, 0.5436], ["C", 0.8333, 0.8333, 0.5436], ["C", 0.6667, 1.0, 0.5436], ["C", 0.8333, 0.3333, 0.5436], ["C", 0.0, 0.6667, 0.5436], ["C", 0.0, 0.1667, 0.5436], ["Si", 0.1667, 0.5, 0.5011], ["Si", 0.3333, 0.8333, 0.5011], ["Si", 0.1667, 1.0, 0.5011], ["Si", 0.3333, 0.3333, 0.5011], ["Si", 0.5, 0.6667, 0.5011], ["Si", 0.5, 0.1667, 0.5011], ["Si", 0.6667, 0.5, 0.5011], ["Si", 0.8333, 0.8333, 0.5011], ["Si", 0.6667, 1.0, 0.5011], ["Si", 0.8333, 0.3333, 0.5011], ["Si", 0.0, 0.6667, 0.5011], ["Si", 0.0, 0.1667, 0.5011], ["C", 0.1667, 0.6667, 0.487], ["C", 0.3333, 0.0, 0.487], ["C", 0.1667, 0.1667, 0.487], ["C", 0.3333, 0.5, 0.487], ["C", 0.5, 0.8333, 0.487], ["C", 0.5, 0.3333, 0.487], ["C", 0.6667, 0.6667, 0.487], ["C", 0.8333, 0.0, 0.487], ["C", 0.6667, 0.1667, 0.487], ["C", 0.8333, 0.5, 0.487], ["C", 0.0, 0.8333, 0.487], ["C", 0.0, 0.3333, 0.487], ["Si", 0.1667, 0.6667, 0.4447], ["Si", 0.3333, 0.0, 0.4447], ["Si", 0.1667, 0.1667, 0.4447], ["Si", 0.3333, 0.5, 0.4447], ["Si", 0.5, 0.8333, 0.4447], ["Si", 0.5, 0.3333, 0.4447], ["Si", 0.6667, 0.6667, 0.4447], ["Si", 0.8333, 0.0, 0.4447], ["Si", 0.6667, 0.1667, 0.4447], ["Si", 0.8333, 0.5, 0.4447], ["Si", 0.0, 0.8333, 0.4447], ["Si", 0.0, 0.3333, 0.4447], ["C", 1.0, 0.5, 0.4307], ["C", 0.1667, 0.8333, 0.4307], ["C", 0.0, 0.0, 0.4307], ["C", 0.1667, 0.3333, 0.4307], ["C", 0.3333, 0.6667, 0.4307], ["C", 0.3333, 0.1667, 0.4307], ["C", 0.5, 0.5, 0.4307], ["C", 0.6667, 0.8333, 0.4307], ["C", 0.5, 1.0, 0.4307], ["C", 0.6667, 0.3333, 0.4307], ["C", 0.8333, 0.6667, 0.4307], ["C", 0.8333, 0.1667, 0.4307], ["Si", 1.0, 0.5, 0.3883], ["Si", 0.1667, 0.8333, 0.3883], ["Si", 0.0, 0.0, 0.3883], ["Si", 0.1667, 0.3333, 0.3883], ["Si", 0.3333, 0.6667, 0.3883], ["Si", 0.3333, 0.1667, 0.3883], ["Si", 0.5, 0.5, 0.3883], ["Si", 0.6667, 0.8333, 0.3883], ["Si", 0.5, 1.0, 0.3883], ["Si", 0.6667, 0.3333, 0.3883], ["Si", 0.8333, 0.6667, 0.3883], ["Si", 0.8333, 0.1667, 0.3883], ["C", 0.1667, 0.6667, 0.3742], ["C", 0.3333, 0.0, 0.3742], ["C", 0.1667, 0.1667, 0.3742], ["C", 0.3333, 0.5, 0.3742], ["C", 0.5, 0.8333, 0.3742], ["C", 0.5, 0.3333, 0.3742], ["C", 0.6667, 0.6667, 0.3742], ["C", 0.8333, 0.0, 0.3742], ["C", 0.6667, 0.1667, 0.3742], ["C", 0.8333, 0.5, 0.3742], ["C", 0.0, 0.8333, 0.3742], ["C", 0.0, 0.3333, 0.3742], ["H", 0.1667, 0.6667, 0.3502], ["H", 0.3333, 0.0, 0.3502], ["H", 0.1667, 0.1667, 0.3502], ["H", 0.3333, 0.5, 0.3502], ["H", 0.5, 0.8333, 0.3502], ["H", 0.5, 0.3333, 0.3502], ["H", 0.6667, 0.6667, 0.3502], ["H", 0.8333, 0.0, 0.3502], ["H", 0.6667, 0.1667, 0.3502], ["H", 0.8333, 0.5, 0.3502], ["H", 0.0, 0.8333, 0.3502], ["H", 0.0, 0.3333, 0.3502], ["Si", 0.0019, 0.5015, 0.9982], ["Si", 0.1667, 0.8346, 0.9999], ["Si", 0.998, 0.9976, 0.9984], ["Si", 0.1663, 0.3411, 0.9994], ["Si", 0.3361, 0.6683, 0.9999], ["Si", 0.336, 0.1668, 0.0011], ["Si", 0.4957, 0.4962, 0.0001], ["Si", 0.6678, 0.8306, 0.9996], ["Si", 0.4999, 0.9996, 0.0004], ["Si", 0.6642, 0.3296, 0.9992], ["Si", 0.8329, 0.6658, 0.9995], ["Si", 0.8302, 0.1607, 0.0013], ["C", 0.167, 0.6664, 0.0134], ["C", 0.3338, 0.9997, 0.0145], ["C", 0.1663, 0.1683, 0.0118], ["C", 0.3333, 0.5015, 0.0146], ["C", 0.5021, 0.8342, 0.0133], ["C", 0.5009, 0.3326, 0.0144], ["C", 0.665, 0.6634, 0.0137], ["C", 0.8338, 0.9966, 0.0144], ["C", 0.6655, 0.1656, 0.0144], ["C", 0.8331, 0.498, 0.0124], ["C", 0.9988, 0.8332, 0.0138], ["C", 0.9969, 0.333, 0.0135], ["Si", 0.1664, 0.6662, 0.056], ["Si", 0.3335, 0.9999, 0.0566], ["Si", 0.1662, 0.1669, 0.0557], ["Si", 0.3333, 0.5004, 0.0565], ["Si", 0.5005, 0.8335, 0.0562], ["Si", 0.5005, 0.3333, 0.0566], ["Si", 0.6665, 0.6662, 0.0562], ["Si", 0.8336, 0.999, 0.0565], ["Si", 0.6663, 0.1667, 0.0566], ["Si", 0.8335, 0.4995, 0.0558], ["Si", 0.9995, 0.8335, 0.0561], ["Si", 0.9997, 0.3339, 0.0561], ["C", 0.1667, 0.5, 0.0704], ["C", 0.3333, 0.8333, 0.0704], ["C", 0.1667, 1.0, 0.0704], ["C", 0.3333, 0.3333, 0.0704], ["C", 0.5, 0.6667, 0.0704], ["C", 0.5, 0.1667, 0.0704], ["C", 0.6667, 0.5, 0.0704], ["C", 0.8333, 0.8333, 0.0704], ["C", 0.6667, 1.0, 0.0704], ["C", 0.8333, 0.3333, 0.0704], ["C", 0.0, 0.6667, 0.0704], ["C", 0.0, 0.1667, 0.0704], ["Si", 0.1667, 0.5, 0.1128], ["Si", 0.3333, 0.8333, 0.1128], ["Si", 0.1667, 1.0, 0.1128], ["Si", 0.3333, 0.3333, 0.1128], ["Si", 0.5, 0.6667, 0.1128], ["Si", 0.5, 0.1667, 0.1128], ["Si", 0.6667, 0.5, 0.1128], ["Si", 0.8333, 0.8333, 0.1128], ["Si", 0.6667, 1.0, 0.1128], ["Si", 0.8333, 0.3333, 0.1128], ["Si", 0.0, 0.6667, 0.1128], ["Si", 0.0, 0.1667, 0.1128], ["C", 0.1667, 0.6667, 0.1269], ["C", 0.3333, 0.0, 0.1269], ["C", 0.1667, 0.1667, 0.1269], ["C", 0.3333, 0.5, 0.1269], ["C", 0.5, 0.8333, 0.1269], ["C", 0.5, 0.3333, 0.1269], ["C", 0.6667, 0.6667, 0.1269], ["C", 0.8333, 0.0, 0.1269], ["C", 0.6667, 0.1667, 0.1269], ["C", 0.8333, 0.5, 0.1269], ["C", 0.0, 0.8333, 0.1269], ["C", 0.0, 0.3333, 0.1269], ["Si", 0.1667, 0.6667, 0.1692], ["Si", 0.3333, 0.0, 0.1692], ["Si", 0.1667, 0.1667, 0.1692], ["Si", 0.3333, 0.5, 0.1692], ["Si", 0.5, 0.8333, 0.1692], ["Si", 0.5, 0.3333, 0.1692], ["Si", 0.6667, 0.6667, 0.1692], ["Si", 0.8333, 0.0, 0.1692], ["Si", 0.6667, 0.1667, 0.1692], ["Si", 0.8333, 0.5, 0.1692], ["Si", 0.0, 0.8333, 0.1692], ["Si", 0.0, 0.3333, 0.1692], ["C", 1.0, 0.5, 0.1832], ["C", 0.1667, 0.8333, 0.1832], ["C", 0.0, 0.0, 0.1832], ["C", 0.1667, 0.3333, 0.1832], ["C", 0.3333, 0.6667, 0.1832], ["C", 0.3333, 0.1667, 0.1832], ["C", 0.5, 0.5, 0.1832], ["C", 0.6667, 0.8333, 0.1832], ["C", 0.5, 1.0, 0.1832], ["C", 0.6667, 0.3333, 0.1832], ["C", 0.8333, 0.6667, 0.1832], ["C", 0.8333, 0.1667, 0.1832], ["Si", 1.0, 0.5, 0.2256], ["Si", 0.1667, 0.8333, 0.2256], ["Si", 0.0, 0.0, 0.2256], ["Si", 0.1667, 0.3333, 0.2256], ["Si", 0.3333, 0.6667, 0.2256], ["Si", 0.3333, 0.1667, 0.2256], ["Si", 0.5, 0.5, 0.2256], ["Si", 0.6667, 0.8333, 0.2256], ["Si", 0.5, 1.0, 0.2256], ["Si", 0.6667, 0.3333, 0.2256], ["Si", 0.8333, 0.6667, 0.2256], ["Si", 0.8333, 0.1667, 0.2256], ["C", 0.1667, 0.6667, 0.2398], ["C", 0.3333, 0.0, 0.2398], ["C", 0.1667, 0.1667, 0.2398], ["C", 0.3333, 0.5, 0.2398], ["C", 0.5, 0.8333, 0.2398], ["C", 0.5, 0.3333, 0.2398], ["C", 0.6667, 0.6667, 0.2398], ["C", 0.8333, 0.0, 0.2398], ["C", 0.6667, 0.1667, 0.2398], ["C", 0.8333, 0.5, 0.2398], ["C", 0.0, 0.8333, 0.2398], ["C", 0.0, 0.3333, 0.2398], ["H", 0.1667, 0.6667, 0.2637], ["H", 0.3333, 0.0, 0.2637], ["H", 0.1667, 0.1667, 0.2637], ["H", 0.3333, 0.5, 0.2637], ["H", 0.5, 0.8333, 0.2637], ["H", 0.5, 0.3333, 0.2637], ["H", 0.6667, 0.6667, 0.2637], ["H", 0.8333, 0.0, 0.2637], ["H", 0.6667, 0.1667, 0.2637], ["H", 0.8333, 0.5, 0.2637], ["H", 0.0, 0.8333, 0.2637], ["H", 0.0, 0.3333, 0.2637], ["Ti", 0.3066, 0.4777, 0.6718], ["O", 0.1896, 0.5087, 0.6996], ["O", 0.6732, 0.3306, 0.652], ["O", 0.0089, 0.5086, 0.651], ["Ti", 0.478, 0.1376, 0.94], ["N", 0.201, 0.4491, 0.8982], ["O", 0.6812, 0.8429, 0.6508], ["Ti", 0.3203, 0.5356, 0.7364], ["O", 0.6518, 0.3119, 0.9617], ["O", 0.8329, 0.0406, 0.7645], ["O", 0.8295, 0.5304, 0.9007], ["O", 0.4994, 0.0115, 0.963], ["Ti", 0.641, 0.6713, 0.7702], ["O", 0.2143, 0.0162, 0.7044], ["La", 0.1922, 0.2173, 0.9311], ["N", 0.6688, 0.5733, 0.8011], ["La", 0.5932, 0.9641, 0.7447], ["O", 0.3386, 0.8207, 0.7749], ["O", 0.3895, 0.3317, 0.8933], ["O", 0.4849, 0.5059, 0.6505], ["La", 0.8344, 0.2951, 0.9289], ["O", 0.9232, 0.5513, 0.7775], ["O", 0.1555, 0.089, 0.8622], ["Ti", 0.9115, 0.6388, 0.741], ["O", 0.1847, 0.6949, 0.9123], ["N", 0.7999, 0.8477, 0.9056], ["Ti", 0.8103, 0.9734, 0.9358], ["N", 0.3707, 0.0294, 0.8421], ["O", 0.8282, 0.1614, 0.6515], ["Ti", 0.916, 0.9895, 0.7357], ["O", 0.8164, 0.1402, 0.9651], ["Ti", 0.1568, 0.0111, 0.6674], ["O", 0.3954, 0.4555, 0.706], ["Ti", 0.7398, 0.3947, 0.8713], ["O", 0.6049, 0.1044, 0.7956], ["N", 0.121, 0.8036, 0.8676], ["Ti", 0.8415, 0.0132, 0.6725], ["O", 0.1494, 0.4996, 0.7597], ["La", 0.0158, 0.7857, 0.9267], ["O", 0.9602, 0.156, 0.9164], ["Ti", 0.1356, 0.935, 0.84], ["O", 0.6255, 0.821, 0.7878], ["Ti", 0.4244, 0.1816, 0.8786], ["O", 0.4287, 0.7178, 0.7255], ["La", 0.0817, 0.5566, 0.8642], ["O", 0.4081, 0.2353, 0.791], ["O", 0.8605, 0.3209, 0.8711], ["Ti", 0.4634, 0.4311, 0.8032], ["O", 0.3396, 0.6703, 0.9629], ["O", 0.8645, 0.5453, 0.8399], ["La", 0.4557, 0.8362, 0.8221], ["O", 0.6779, 0.8279, 0.9629], ["O", 0.9608, 0.1314, 0.7047], ["Ti", 0.8121, 0.9506, 0.8096], ["O", 0.012, 0.5075, 0.9601], ["O", 0.9233, 0.1511, 0.8158], ["N", 0.814, 0.7463, 0.7448], ["O", 0.1096, 0.7409, 0.7354], ["Ti", 0.157, 0.664, 0.7813], ["La", 0.2511, 0.9904, 0.7563], ["La", 0.9476, 0.1114, 0.8665], ["O", 0.4317, 0.9923, 0.7183], ["O", 0.824, 0.5219, 0.7103], ["O", 0.8216, 0.6651, 0.6506], ["O", 0.4802, 0.9961, 0.6533], ["O", 0.0988, 0.803, 0.7994], ["O", 0.3515, 0.1703, 0.9636], ["La", 0.8856, 0.2878, 0.7778], ["O", 0.4834, 0.4823, 0.9639], ["La", 0.4976, 0.1875, 0.6853], ["La", 0.2737, 0.777, 0.6899], ["N", 0.5949, 0.2496, 0.9014], ["O", 0.1671, 0.3334, 0.6498], ["Ti", 0.5012, 0.171, 0.8163], ["N", 0.3295, 0.0347, 0.909], ["O", 0.5248, 0.6355, 0.8891], ["O", 0.4212, 0.8058, 0.8733], ["O", 0.7421, 0.8891, 0.7063], ["La", 0.6433, 0.5792, 0.9279], ["La", 0.9208, 0.3619, 0.691], ["O", 0.3656, 0.4581, 0.835], ["O", 0.3365, 0.6525, 0.6512], ["Ti", 0.8815, 0.673, 0.8112], ["Ti", 0.362, 0.4746, 0.8767], ["O", 0.5697, 0.3204, 0.8445], ["O", 0.8341, 0.6637, 0.9627], ["N", 0.32, 0.1608, 0.6513], ["O", 0.7662, 0.2279, 0.7342], ["O", 0.9913, 0.9956, 0.9607], ["N", 0.441, 0.5159, 0.7683], ["N", 0.9833, 0.9973, 0.6515], ["N", 0.9217, 0.8666, 0.8238], ["Ti", 0.1948, 0.5352, 0.9398], ["Ti", 0.2948, 0.8601, 0.8891], ["O", 0.1658, 0.8434, 0.9641], ["O", 0.0809, 0.0482, 0.7543], ["O", 0.1984, 0.6198, 0.8177], ["O", 0.6765, 0.0029, 0.9105], ["Ti", 0.632, 0.8481, 0.885], ["La", 0.68, 0.6492, 0.6875], ["N", 0.7002, 0.9199, 0.8466], ["O", 0.162, 0.8472, 0.6505], ["N", 0.1681, 0.3739, 0.9615]]}, "structure_after_r2scan": {"lattice_angstrom": [[9.228, 5.328, 0.0], [-9.228, 5.328, 0.0], [0.0, 0.0, 44.636]], "sites_fractional": [["Si", 0.0012, 0.5029, 0.6147], ["Si", 0.165, 0.8338, 0.6138], ["Si", 0.996, 0.999, 0.6117], ["Si", 0.1632, 0.3306, 0.6127], ["Si", 0.3343, 0.6648, 0.6136], ["Si", 0.3288, 0.1642, 0.6157], ["Si", 0.4988, 0.5, 0.6132], ["Si", 0.6666, 0.8329, 0.6142], ["Si", 0.496, 0.9987, 0.6166], ["Si", 0.6705, 0.3349, 0.6152], ["Si", 0.8326, 0.6658, 0.6139], ["Si", 0.8299, 0.1651, 0.6138], ["C", 0.1685, 0.6685, 0.6005], ["C", 0.3321, 0.9999, 0.6005], ["C", 0.1654, 0.1662, 0.5995], ["C", 0.3312, 0.4981, 0.5993], ["C", 0.4995, 0.8338, 0.6012], ["C", 0.4996, 0.3319, 0.6015], ["C", 0.6655, 0.6665, 0.5999], ["C", 0.8301, 0.9998, 0.5991], ["C", 0.6635, 0.1648, 0.601], ["C", 0.834, 0.5002, 0.6], ["C", 0.9991, 0.8325, 0.5994], ["C", 0.9973, 0.3328, 0.6004], ["Si", 0.1671, 0.6672, 0.5578], ["Si", 0.3335, 0.0002, 0.5581], ["Si", 0.1669, 0.1666, 0.5573], ["Si", 0.333, 0.4997, 0.5572], ["Si", 0.4999, 0.8338, 0.5581], ["Si", 0.4999, 0.3326, 0.5583], ["Si", 0.6664, 0.6666, 0.5576], ["Si", 0.8324, 0.9999, 0.5571], ["Si", 0.6657, 0.1661, 0.5582], ["Si", 0.8333, 0.4997, 0.5578], ["Si", 1.0, 0.8329, 0.5573], ["Si", 0.999, 0.333, 0.5577], ["C", 0.1667, 0.5, 0.5436], ["C", 0.3333, 0.8333, 0.5436], ["C", 0.1667, 1.0, 0.5436], ["C", 0.3333, 0.3333, 0.5436], ["C", 0.5, 0.6667, 0.5436], ["C", 0.5, 0.1667, 0.5436], ["C", 0.6667, 0.5, 0.5436], ["C", 0.8333, 0.8333, 0.5436], ["C", 0.6667, 1.0, 0.5436], ["C", 0.8333, 0.3333, 0.5436], ["C", 0.0, 0.6667, 0.5436], ["C", 0.0, 0.1667, 0.5436], ["Si", 0.1667, 0.5, 0.5011], ["Si", 0.3333, 0.8333, 0.5011], ["Si", 0.1667, 1.0, 0.5011], ["Si", 0.3333, 0.3333, 0.5011], ["Si", 0.5, 0.6667, 0.5011], ["Si", 0.5, 0.1667, 0.5011], ["Si", 0.6667, 0.5, 0.5011], ["Si", 0.8333, 0.8333, 0.5011], ["Si", 0.6667, 1.0, 0.5011], ["Si", 0.8333, 0.3333, 0.5011], ["Si", 0.0, 0.6667, 0.5011], ["Si", 0.0, 0.1667, 0.5011], ["C", 0.1667, 0.6667, 0.487], ["C", 0.3333, 0.0, 0.487], ["C", 0.1667, 0.1667, 0.487], ["C", 0.3333, 0.5, 0.487], ["C", 0.5, 0.8333, 0.487], ["C", 0.5, 0.3333, 0.487], ["C", 0.6667, 0.6667, 0.487], ["C", 0.8333, 0.0, 0.487], ["C", 0.6667, 0.1667, 0.487], ["C", 0.8333, 0.5, 0.487], ["C", 0.0, 0.8333, 0.487], ["C", 0.0, 0.3333, 0.487], ["Si", 0.1667, 0.6667, 0.4447], ["Si", 0.3333, 0.0, 0.4447], ["Si", 0.1667, 0.1667, 0.4447], ["Si", 0.3333, 0.5, 0.4447], ["Si", 0.5, 0.8333, 0.4447], ["Si", 0.5, 0.3333, 0.4447], ["Si", 0.6667, 0.6667, 0.4447], ["Si", 0.8333, 0.0, 0.4447], ["Si", 0.6667, 0.1667, 0.4447], ["Si", 0.8333, 0.5, 0.4447], ["Si", 0.0, 0.8333, 0.4447], ["Si", 0.0, 0.3333, 0.4447], ["C", 1.0, 0.5, 0.4307], ["C", 0.1667, 0.8333, 0.4307], ["C", 0.0, 0.0, 0.4307], ["C", 0.1667, 0.3333, 0.4307], ["C", 0.3333, 0.6667, 0.4307], ["C", 0.3333, 0.1667, 0.4307], ["C", 0.5, 0.5, 0.4307], ["C", 0.6667, 0.8333, 0.4307], ["C", 0.5, 1.0, 0.4307], ["C", 0.6667, 0.3333, 0.4307], ["C", 0.8333, 0.6667, 0.4307], ["C", 0.8333, 0.1667, 0.4307], ["Si", 1.0, 0.5, 0.3883], ["Si", 0.1667, 0.8333, 0.3883], ["Si", 0.0, 0.0, 0.3883], ["Si", 0.1667, 0.3333, 0.3883], ["Si", 0.3333, 0.6667, 0.3883], ["Si", 0.3333, 0.1667, 0.3883], ["Si", 0.5, 0.5, 0.3883], ["Si", 0.6667, 0.8333, 0.3883], ["Si", 0.5, 1.0, 0.3883], ["Si", 0.6667, 0.3333, 0.3883], ["Si", 0.8333, 0.6667, 0.3883], ["Si", 0.8333, 0.1667, 0.3883], ["C", 0.1667, 0.6667, 0.3742], ["C", 0.3333, 0.0, 0.3742], ["C", 0.1667, 0.1667, 0.3742], ["C", 0.3333, 0.5, 0.3742], ["C", 0.5, 0.8333, 0.3742], ["C", 0.5, 0.3333, 0.3742], ["C", 0.6667, 0.6667, 0.3742], ["C", 0.8333, 0.0, 0.3742], ["C", 0.6667, 0.1667, 0.3742], ["C", 0.8333, 0.5, 0.3742], ["C", 0.0, 0.8333, 0.3742], ["C", 0.0, 0.3333, 0.3742], ["H", 0.1667, 0.6667, 0.3502], ["H", 0.3333, 0.0, 0.3502], ["H", 0.1667, 0.1667, 0.3502], ["H", 0.3333, 0.5, 0.3502], ["H", 0.5, 0.8333, 0.3502], ["H", 0.5, 0.3333, 0.3502], ["H", 0.6667, 0.6667, 0.3502], ["H", 0.8333, 0.0, 0.3502], ["H", 0.6667, 0.1667, 0.3502], ["H", 0.8333, 0.5, 0.3502], ["H", 0.0, 0.8333, 0.3502], ["H", 0.0, 0.3333, 0.3502], ["Si", 0.0036, 0.5023, 0.9985], ["Si", 0.1674, 0.8349, 0.9999], ["Si", 0.9989, 0.998, 0.9984], ["Si", 0.1676, 0.3412, 0.9991], ["Si", 0.3369, 0.6685, 0.0005], ["Si", 0.3374, 0.1675, 0.0012], ["Si", 0.4979, 0.4978, 0.0001], ["Si", 0.6688, 0.8324, 1.0], ["Si", 0.5008, 0.0002, 0.0009], ["Si", 0.6664, 0.3309, 0.9997], ["Si", 0.8328, 0.6658, 0.9992], ["Si", 0.8311, 0.1614, 0.0012], ["C", 0.1683, 0.6673, 0.0136], ["C", 0.3343, 0.0001, 0.0146], ["C", 0.1675, 0.1686, 0.0118], ["C", 0.3346, 0.5016, 0.0146], ["C", 0.5026, 0.8347, 0.0137], ["C", 0.5022, 0.3336, 0.0145], ["C", 0.6662, 0.6647, 0.0137], ["C", 0.8351, 0.9981, 0.0146], ["C", 0.6668, 0.1663, 0.0146], ["C", 0.8347, 0.4992, 0.0125], ["C", 0.9991, 0.833, 0.0136], ["C", 0.9982, 0.3334, 0.0135], ["Si", 0.1665, 0.6663, 0.0561], ["Si", 0.3335, 0.9999, 0.0566], ["Si", 0.1665, 0.167, 0.0556], ["Si", 0.3334, 0.5002, 0.0564], ["Si", 0.5005, 0.8335, 0.0563], ["Si", 0.5007, 0.3335, 0.0565], ["Si", 0.6666, 0.6663, 0.0561], ["Si", 0.8339, 0.9992, 0.0564], ["Si", 0.6665, 0.1667, 0.0566], ["Si", 0.8337, 0.4996, 0.0558], ["Si", 0.9993, 0.8333, 0.056], ["Si", 0.9998, 0.3338, 0.056], ["C", 0.1667, 0.5, 0.0704], ["C", 0.3333, 0.8333, 0.0704], ["C", 0.1667, 1.0, 0.0704], ["C", 0.3333, 0.3333, 0.0704], ["C", 0.5, 0.6667, 0.0704], ["C", 0.5, 0.1667, 0.0704], ["C", 0.6667, 0.5, 0.0704], ["C", 0.8333, 0.8333, 0.0704], ["C", 0.6667, 1.0, 0.0704], ["C", 0.8333, 0.3333, 0.0704], ["C", 0.0, 0.6667, 0.0704], ["C", 0.0, 0.1667, 0.0704], ["Si", 0.1667, 0.5, 0.1128], ["Si", 0.3333, 0.8333, 0.1128], ["Si", 0.1667, 1.0, 0.1128], ["Si", 0.3333, 0.3333, 0.1128], ["Si", 0.5, 0.6667, 0.1128], ["Si", 0.5, 0.1667, 0.1128], ["Si", 0.6667, 0.5, 0.1128], ["Si", 0.8333, 0.8333, 0.1128], ["Si", 0.6667, 1.0, 0.1128], ["Si", 0.8333, 0.3333, 0.1128], ["Si", 0.0, 0.6667, 0.1128], ["Si", 0.0, 0.1667, 0.1128], ["C", 0.1667, 0.6667, 0.1269], ["C", 0.3333, 0.0, 0.1269], ["C", 0.1667, 0.1667, 0.1269], ["C", 0.3333, 0.5, 0.1269], ["C", 0.5, 0.8333, 0.1269], ["C", 0.5, 0.3333, 0.1269], ["C", 0.6667, 0.6667, 0.1269], ["C", 0.8333, 0.0, 0.1269], ["C", 0.6667, 0.1667, 0.1269], ["C", 0.8333, 0.5, 0.1269], ["C", 0.0, 0.8333, 0.1269], ["C", 0.0, 0.3333, 0.1269], ["Si", 0.1667, 0.6667, 0.1692], ["Si", 0.3333, 0.0, 0.1692], ["Si", 0.1667, 0.1667, 0.1692], ["Si", 0.3333, 0.5, 0.1692], ["Si", 0.5, 0.8333, 0.1692], ["Si", 0.5, 0.3333, 0.1692], ["Si", 0.6667, 0.6667, 0.1692], ["Si", 0.8333, 0.0, 0.1692], ["Si", 0.6667, 0.1667, 0.1692], ["Si", 0.8333, 0.5, 0.1692], ["Si", 0.0, 0.8333, 0.1692], ["Si", 0.0, 0.3333, 0.1692], ["C", 1.0, 0.5, 0.1832], ["C", 0.1667, 0.8333, 0.1832], ["C", 0.0, 0.0, 0.1832], ["C", 0.1667, 0.3333, 0.1832], ["C", 0.3333, 0.6667, 0.1832], ["C", 0.3333, 0.1667, 0.1832], ["C", 0.5, 0.5, 0.1832], ["C", 0.6667, 0.8333, 0.1832], ["C", 0.5, 1.0, 0.1832], ["C", 0.6667, 0.3333, 0.1832], ["C", 0.8333, 0.6667, 0.1832], ["C", 0.8333, 0.1667, 0.1832], ["Si", 1.0, 0.5, 0.2256], ["Si", 0.1667, 0.8333, 0.2256], ["Si", 0.0, 0.0, 0.2256], ["Si", 0.1667, 0.3333, 0.2256], ["Si", 0.3333, 0.6667, 0.2256], ["Si", 0.3333, 0.1667, 0.2256], ["Si", 0.5, 0.5, 0.2256], ["Si", 0.6667, 0.8333, 0.2256], ["Si", 0.5, 1.0, 0.2256], ["Si", 0.6667, 0.3333, 0.2256], ["Si", 0.8333, 0.6667, 0.2256], ["Si", 0.8333, 0.1667, 0.2256], ["C", 0.1667, 0.6667, 0.2398], ["C", 0.3333, 0.0, 0.2398], ["C", 0.1667, 0.1667, 0.2398], ["C", 0.3333, 0.5, 0.2398], ["C", 0.5, 0.8333, 0.2398], ["C", 0.5, 0.3333, 0.2398], ["C", 0.6667, 0.6667, 0.2398], ["C", 0.8333, 0.0, 0.2398], ["C", 0.6667, 0.1667, 0.2398], ["C", 0.8333, 0.5, 0.2398], ["C", 0.0, 0.8333, 0.2398], ["C", 0.0, 0.3333, 0.2398], ["H", 0.1667, 0.6667, 0.2637], ["H", 0.3333, 0.0, 0.2637], ["H", 0.1667, 0.1667, 0.2637], ["H", 0.3333, 0.5, 0.2637], ["H", 0.5, 0.8333, 0.2637], ["H", 0.5, 0.3333, 0.2637], ["H", 0.6667, 0.6667, 0.2637], ["H", 0.8333, 0.0, 0.2637], ["H", 0.6667, 0.1667, 0.2637], ["H", 0.8333, 0.5, 0.2637], ["H", 0.0, 0.8333, 0.2637], ["H", 0.0, 0.3333, 0.2637], ["Ti", 0.311, 0.4769, 0.6711], ["O", 0.1997, 0.51, 0.7001], ["O", 0.6812, 0.3339, 0.652], ["O", 0.0125, 0.5108, 0.6508], ["Ti", 0.4862, 0.1425, 0.9413], ["N", 0.2055, 0.4486, 0.898], ["O", 0.6809, 0.8422, 0.6512], ["Ti", 0.3422, 0.5416, 0.7352], ["O", 0.6571, 0.3158, 0.9621], ["O", 0.8387, 0.0228, 0.761], ["O", 0.8507, 0.5351, 0.8998], ["O", 0.5015, 0.0124, 0.9636], ["Ti", 0.6514, 0.6663, 0.7721], ["O", 0.1051, 0.9658, 0.71], ["La", 0.1926, 0.2139, 0.9304], ["N", 0.6608, 0.5665, 0.8046], ["La", 0.5963, 0.976, 0.747], ["O", 0.3494, 0.8246, 0.7748], ["O", 0.3965, 0.3324, 0.8942], ["O", 0.4886, 0.505, 0.6502], ["La", 0.8452, 0.2986, 0.9288], ["O", 0.9432, 0.529, 0.7773], ["O", 0.1412, 0.0822, 0.8654], ["Ti", 0.9222, 0.618, 0.7431], ["O", 0.1955, 0.698, 0.9125], ["N", 0.8024, 0.8393, 0.9066], ["Ti", 0.8112, 0.969, 0.936], ["N", 0.3727, 0.0312, 0.8444], ["O", 0.8274, 0.1554, 0.6513], ["Ti", 0.9624, 0.0208, 0.7313], ["O", 0.8177, 0.142, 0.965], ["Ti", 0.1395, 0.9929, 0.6696], ["O", 0.4069, 0.4573, 0.7047], ["Ti", 0.7608, 0.4057, 0.869], ["O", 0.5929, 0.0832, 0.7975], ["N", 0.1265, 0.8089, 0.8699], ["Ti", 0.8419, 0.0012, 0.6719], ["O", 0.1787, 0.5036, 0.76], ["La", 0.0183, 0.783, 0.9265], ["O", 0.9613, 0.1542, 0.9166], ["Ti", 0.1392, 0.9406, 0.8427], ["O", 0.6335, 0.8191, 0.7878], ["Ti", 0.4438, 0.191, 0.8797], ["O", 0.4507, 0.7277, 0.7243], ["La", 0.0944, 0.5658, 0.8639], ["O", 0.406, 0.2256, 0.7921], ["O", 0.8745, 0.3238, 0.8705], ["Ti", 0.4604, 0.4231, 0.8028], ["O", 0.3408, 0.6705, 0.9635], ["O", 0.8738, 0.5473, 0.8385], ["La", 0.4675, 0.8395, 0.8224], ["O", 0.6793, 0.8344, 0.9635], ["O", 0.9593, 0.1481, 0.7032], ["Ti", 0.8208, 0.9442, 0.8086], ["O", 0.0163, 0.5091, 0.9605], ["O", 0.9291, 0.1444, 0.8138], ["N", 0.8502, 0.731, 0.7599], ["O", 0.1187, 0.7269, 0.7357], ["Ti", 0.1738, 0.6627, 0.7813], ["La", 0.229, 0.98, 0.7574], ["La", 0.9409, 0.1207, 0.8663], ["O", 0.4109, 0.9978, 0.7193], ["O", 0.8155, 0.5153, 0.7112], ["O", 0.8307, 0.6669, 0.6499], ["O", 0.4847, 0.997, 0.6536], ["O", 0.1084, 0.7965, 0.799], ["O", 0.3546, 0.1711, 0.9638], ["La", 0.9428, 0.2807, 0.7716], ["O", 0.4894, 0.4851, 0.9638], ["La", 0.5072, 0.1911, 0.6843], ["La", 0.2808, 0.7716, 0.6903], ["N", 0.6117, 0.2638, 0.9021], ["O", 0.1666, 0.333, 0.6501], ["Ti", 0.5021, 0.1652, 0.8171], ["N", 0.3462, 0.0416, 0.9095], ["O", 0.5292, 0.6284, 0.8896], ["O", 0.4274, 0.8052, 0.8735], ["O", 0.7924, 0.8751, 0.7055], ["La", 0.6418, 0.5514, 0.9269], ["La", 0.9204, 0.3563, 0.6883], ["O", 0.3623, 0.4479, 0.8348], ["O", 0.3392, 0.6513, 0.651], ["Ti", 0.8917, 0.6813, 0.8071], ["Ti", 0.3649, 0.4709, 0.8763], ["O", 0.5819, 0.3161, 0.8447], ["O", 0.8308, 0.6601, 0.9624], ["N", 0.3102, 0.1484, 0.6547], ["O", 0.7728, 0.2215, 0.7342], ["O", 0.9931, 0.9963, 0.9608], ["N", 0.4543, 0.5104, 0.7665], ["N", 0.9874, 0.9973, 0.6504], ["N", 0.9351, 0.8656, 0.8227], ["Ti", 0.2001, 0.5371, 0.94], ["Ti", 0.3069, 0.8667, 0.8895], ["O", 0.1679, 0.8438, 0.9641], ["O", 0.1147, 0.1183, 0.7556], ["O", 0.2177, 0.6245, 0.8182], ["O", 0.6816, 0.9963, 0.9093], ["Ti", 0.6423, 0.8392, 0.885], ["La", 0.6868, 0.6343, 0.6865], ["N", 0.7134, 0.9148, 0.8463], ["O", 0.16, 0.8402, 0.6515], ["N", 0.1705, 0.3732, 0.961]]}, "definitions": "The barrier for holes is the channel's valence edge less the insulator's, and that for electrons is the insulator's conduction edge less the channel's. By our own rule, the glass's valence edge passes over one filled level for every 20 anions, which in oxides usually puts it 0.2 to 0.7 eV under the highest, and with nitrogen can put it further. Its conduction edge passes over up to as many empty levels that are spread over fewer than ten atoms.", "run_times": ["r²SCAN and HSE06 on the channel's crystal (8 atoms): 8 s on 16 vCPUs (Intel Xeon).", "melt, quench and vibrations of the glass with PET-MAD, 6 runs (100 atoms): 874 to 1,607 s each on 4 vCPUs (Intel Xeon).", "r²SCAN relaxation of the glass in the DFT code, 6 runs (100 atoms): 153 to 764 s each on 16 vCPUs (AMD EPYC, Intel Xeon).", "levels of the glass in the DFT code, once with HSE06 and twice with dielectric-dependent PBE0, 6 runs (100 atoms): 286 to 585 s each on 16 vCPUs (AMD EPYC, Intel Xeon).", "melt and quench of the insulator on the channel with PET-MAD, 10 runs (271 atoms): 593 to 1,262 s each on 16 vCPUs (AMD EPYC, Intel Xeon).", "r²SCAN relaxation of the stack in the DFT code, 10 runs (367 atoms): 201 to 1,029 s each on 16 vCPUs (AMD EPYC, Intel Xeon)."]}